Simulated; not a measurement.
{"formula": "Zr2Ta3Fe", "space_group": "P6_3/mmc", "property": "electron–phonon coupling and superconductivity", "method": {"name": "An attempt at harmonic phonons and their coupling to the electrons by linear response in r²SCAN, without spin–orbit coupling, and then at the isotropic Eliashberg equations, with an assumed μ* of 0.13, the conventional value (arXiv:cond-mat/9604124), which we take at the phonons' root mean square energy", "program": "dft", "known_error": "In our tests on 39 superconductors it gave 0.3 to 5.5 times the measured transition temperature, and typically 1.3 times, on 20 its λ was typically 1.5 times the value inferred from experiment, and a few metals that hardly superconduct, or don't, got transitions of up to 12 K."}, "notes": ["Spin–orbit coupling is left out, which may matter with Ta.", "The remaining notes are on the crystal's structure and ground state.", "r²SCAN puts the magnetic metals Cr, Fe and Co too low in energy beside many of their compounds, so one that has been made can seem unstable, most of all where that element is among its competing phases.", "r²SCAN can give a metal moments that are too large, or that the real one lacks, and can choose the wrong order."], "caution": "Some of these results are doubtful; see the notes after them.", "values": {"electron_phonon_coupling_lambda": null, "superconducting_temperature_K": null}, "structure": {"cell": {"a": 5.623, "c": 8.221}, "sites": [["Zr", "4f", "1/3", "2/3", 0.0622], ["Ta", "6h", 0.8339, 0.6678, 0.25], ["Fe", "2a", 0, 0, 0]], "relaxed_in": "r²SCAN", "starting_structure": "a calculated one from the Alexandria database"}, "ground_state": {"method": "r²SCAN", "program": "dft", "energy_above_hull_meV_per_atom": 23, "magnetic_order": "ferrimagnetic"}, "notes_on_the_results": {"notes": ["No value is given. The ground state has moments, which a run in PBEsol didn't keep, and this calculation is of the crystal without them.", "The run's numbers follow all the same. They may be far off.", "The DFT code relaxed the crystal again in r²SCAN, where its volume is 0.9% smaller. Linear response gave its harmonic phonons and their coupling to the electrons, on a mesh that stands for a supercell 11 Å wide. The electrons' smearing of 0.4 eV, with which the phonons were calculated, can hide a weak charge-density wave. For the sums over the Fermi surface, the phonons and their coupling were interpolated onto a much denser mesh.", "Coupling: λ = 0.45, with 0.70 states per eV per atom at r²SCAN's Fermi level. The phonons that couple have a logarithmic mean of 13.6 meV and a root mean square of 16.4 meV, so λ⟨ω²⟩ = 121 meV². That product goes inversely as the mass of the atoms that move, so it weighs light atoms most, and compares the strength of scattering only between crystals of like masses. The highest phonon is 32.8 meV.", "Phonons under 12.1 meV give half of λ. By wavevector, the 45% of the zone that couples most strongly gives half. The three lowest of the 36 branches give 20%. By the atoms that move, Zr gives 0.10, Ta gives 0.30 and Fe gives 0.05.", "Transition: the isotropic Eliashberg equations give 0.58 K with an assumed repulsion of μ* = 0.13 at the phonons' root mean square energy, 1.1 K with 0.10 and 0.25 K with 0.16. McMillan's formula gives 0.67 K, and Allen and Dynes's 0.68 K.", "The anisotropic equations, which let the gap vary over the Fermi surface as it can in a clean crystal, and follow the density of states away from the Fermi level, give 0.72 K. At a quarter of that temperature, the middle 90% of the states at the Fermi level have gaps of 0.074 to 0.145 meV, a spread of 69% of their mean. With a transition under 1 K, that spread is unsure, and isn't among the values.", "The coupling makes the electrons 1 + λ = 1.45 times as heavy, and with that their heat capacity over the temperature is γ = 14.37 mJ/(mol K²) per formula unit. The bands alone give a plasma energy of E = 3.0 eV and a Fermi speed of v = 0.30 × 10⁶ m/s, in the mean over directions. Without defects, the London penetration depth is then ħc√(1 + λ)/E = 79 nm. Mitrović's fit gives a superconducting gap of Δ = 0.0883 meV for the isotropic transition, and so a coherence length of ħv/(πΔ(1 + λ)) = 497 nm.", "With an eighth of the points on the mesh for the Fermi surface, λ comes out 2% higher, and the transition within 0.1 K. The full mesh's density of states is within 3% of the converged one. The phonons' own mesh wasn't refined."]}, "run_times": {"this_property": ["r²SCAN single point, 2 runs (12 atoms): 9 s (48 k-points) and 29 s (486 k-points) on 4 vCPUs (Intel Xeon).", "r²SCAN relaxation (12 atoms, 245 k-points, 6 steps): 11 s on 16 vCPUs (Intel Xeon).", "r²SCAN DFPT electron–phonon coupling with its ground state, Boltzmann resistivity and Eliashberg equations (12 atoms, 6×6×6 k-mesh, 2×2×2 q-mesh, 16×16×16 fine k- and q-mesh): 13 min on 60 vCPUs (Intel Xeon).", "Together these used 13 vCPU-hours."]}}